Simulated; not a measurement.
{"formula": "Cs2PtCl4F2", "space_group": "I4/mmm", "property": "Bader charges", "method": {"name": "r²SCAN+rVV10, with Bader's analysis of the density", "program": "our DFT code", "known_error": "In our tests on over 100 crystals, our DFT code's and VASP's mean charges of an element differed by 0.01 e in the median, and by about 0.3 e at most, in perchlorates, where our DFT code's match a calculation with all the electrons."}, "notes": ["A Bader charge is not an oxidation state: in a salt it's usually smaller, and in an alloy it also counts how the atoms share the space.", "Our own script averages the atoms' charges, and gives any maximum of the density on a bond between two like atoms of a non-metal or metalloid to those atoms.", "The values leave out spin–orbit coupling.", "The remaining notes are on the crystal's structure and ground state.", "In our tests on compounds of Rh, Ir, Pd, Pt or Au with oxygen or a halogen, the gap in r²SCAN+rVV10 was typically 30 to 50% narrower than HSE06's, which may itself be too wide.", "With spin–orbit coupling a gap in r²SCAN+rVV10 is usually too narrow, so it needn't be nearer the real one than the gap without."], "structure": {"cell": {"a": 6.783, "c": 10.389}, "sites": [["Cs", "4d", 0, 0.5, 0.25], ["Pt", "2a", 0, 0, 0], ["Cl", "8h", 0.2419, 0.2419, 0], ["F", "4e", 0, 0, 0.1893]], "relaxed_in": "r²SCAN+rVV10", "starting_structure": "a calculated one, made by putting other elements into a structure from the Materials Project or the Crystallography Open Database and relaxing it with the learned potential PET-OMat"}, "values": {"mean_charges_e": {"Cs": 0.89, "Pt": 1.38, "Cl": -0.47, "F": -0.64}, "mean_basin_volumes_Å3": {"Cs": 36.1, "Pt": 13.4, "Cl": 28.8, "F": 17.4}}, "ground_state": {"method": "r²SCAN+rVV10", "program": "our DFT code", "energy_above_hull_meV_per_atom": 36, "magnetic_order": "none"}, "run_times": {"this_property": ["Our DFT code, r²SCAN+rVV10 single point with Bader charges (9 atoms, 200 k-points): 35 s on 4 vCPUs (Intel Xeon)."]}}